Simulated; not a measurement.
{"formula": "Li2MnF5", "space_group": "C2/c", "property": "infrared spectrum", "method": {"name": "r²SCAN+U (U = 1.7 eV on Mn), from the harmonic vibrations at Γ and the Born charges, with those charges from Berry phases, and with the electronic permittivity in HSE06", "program": "dft", "known_error": "In our tests of r²SCAN on 200 measured infrared and Raman lines of 41 crystals, half of the frequencies were within 1.6% and nine in ten within 7%, soft ones worst, but no intensity was compared with a measurement; none of those tests was on a magnet."}, "notes": ["In our tests HSE06's electronic permittivity was 5% below the measured one in MnO, and 7 to 25% below PBEsol+U's in four oxides.", "By symmetry, the optical modes are 10Ag + 11Bg, seen in Raman spectra alone; and 12Au + 12Bu, seen in infrared spectra alone.", "Only a few kinds of bond are examined in naming a mode's motion, so it may also stretch others.", "The magnetic order has less symmetry than the atoms, and the modes are averaged over its domains, so any splitting that it causes is left out.", "The lines are at their harmonic, transverse frequencies. Stability away from Γ wasn't calculated. Intensities are areas, averaged over directions and for a mole of the formula as it's written. A relative one has the largest as 100, and is null where symmetry forbids the line. Brackets give the direction of the field that is absorbed. Only the main shares of the kinetic energy are given.", "The remaining notes are on the crystal's structure and ground state.", "In our tests on five chlorides and bromides, the gap in r²SCAN with a U was up to 1.5 eV too narrow. We have tested no fluoride, whose gap may be several eV too narrow.", "r²SCAN+U can choose the wrong magnetic order, or give one to a crystal that really has none."], "caution": "Some of these results are doubtful; see the notes after them.", "structure": {"cell": {"a": 9.902, "b": 4.968, "c": 7.365, "beta": 112.19}, "sites": [["Li", "8f", 0.1334, 0.4908, 0.238], ["Mn", "4a", 0, 0, 0], ["F", "4e", 0, 0.7842, 0.25], ["F", "8f", 0.0852, 0.3123, 0.4531], ["F", "8f", 0.1804, 0.1485, 0.148]], "relaxed_in": "r²SCAN+U (U = 1.7 eV on Mn)", "starting_structure": "a measured one from the Crystallography Open Database"}, "values": {"infrared_active_lines": 24, "strongest_line_cm-1": 561, "its_intensity_km_per_mol": 350, "total_intensity_km_per_mol": 2505, "highest_polar_longitudinal_frequency_cm-1": 699, "lines": [{"frequency_cm-1": 100, "symmetry": "Au (∥ b)", "relative_intensity": 1, "raman_active": false, "kinetic_energy": "F 57%, Mn 38%"}, {"frequency_cm-1": 104, "symmetry": "Bg", "relative_intensity": null, "raman_active": true, "kinetic_energy": "F 97%"}, {"frequency_cm-1": 124, "symmetry": "Ag", "relative_intensity": null, "raman_active": true, "kinetic_energy": "F 78%, Li 22%"}, {"frequency_cm-1": 135, "symmetry": "Bu (⊥ b)", "relative_intensity": 3, "raman_active": false, "kinetic_energy": "F 58%, Mn 39%"}, {"frequency_cm-1": 147, "symmetry": "Bg", "relative_intensity": null, "raman_active": true, "kinetic_energy": "F 84%, Li 16%"}, {"frequency_cm-1": 158, "symmetry": "Au (∥ b)", "relative_intensity": 1, "raman_active": false, "kinetic_energy": "F 90%"}, {"frequency_cm-1": 172, "symmetry": "Ag", "relative_intensity": null, "raman_active": true, "kinetic_energy": "F 99%"}, {"frequency_cm-1": 182, "symmetry": "Bu (⊥ b)", "relative_intensity": 57, "raman_active": false, "kinetic_energy": "F 58%, Li 42%", "motion": "stretches Li–F"}, {"frequency_cm-1": 187, "symmetry": "Bg", "relative_intensity": null, "raman_active": true, "kinetic_energy": "F 97%"}, {"frequency_cm-1": 188, "symmetry": "Ag", "relative_intensity": null, "raman_active": true, "kinetic_energy": "Li 63%, F 37%", "motion": "stretches Li–F"}, {"frequency_cm-1": 188, "symmetry": "Au (∥ b)", "relative_intensity": 11, "raman_active": false, "kinetic_energy": "Li 37%, F 34%, Mn 29%", "motion": "stretches Li–F"}, {"frequency_cm-1": 207, "symmetry": "Bu (⊥ b)", "relative_intensity": 0, "raman_active": false, "kinetic_energy": "F 37%, Mn 34%, Li 29%"}, {"frequency_cm-1": 211, "symmetry": "Bu (⊥ b)", "relative_intensity": 17, "raman_active": false, "kinetic_energy": "F 87%"}, {"frequency_cm-1": 223, "symmetry": "Au (∥ b)", "relative_intensity": 2, "raman_active": false, "kinetic_energy": "F 45%, Li 34%, Mn 21%"}, {"frequency_cm-1": 224, "symmetry": "Bu (⊥ b)", "relative_intensity": 68, "raman_active": false, "kinetic_energy": "F 60%, Mn 28%"}, {"frequency_cm-1": 229, "symmetry": "Ag", "relative_intensity": null, "raman_active": true, "kinetic_energy": "F 74%, Li 26%"}, {"frequency_cm-1": 236, "symmetry": "Bg", "relative_intensity": null, "raman_active": true, "kinetic_energy": "F 77%, Li 23%"}, {"frequency_cm-1": 258, "symmetry": "Au (∥ b)", "relative_intensity": 34, "raman_active": false, "kinetic_energy": "F 56%, Mn 28%, Li 16%"}, {"frequency_cm-1": 265, "symmetry": "Bu (⊥ b)", "relative_intensity": 39, "raman_active": false, "kinetic_energy": "F 66%, Li 18%, Mn 16%"}, {"frequency_cm-1": 274, "symmetry": "Au (∥ b)", "relative_intensity": 4, "raman_active": false, "kinetic_energy": "F 89%"}, {"frequency_cm-1": 275, "symmetry": "Bg", "relative_intensity": null, "raman_active": true, "kinetic_energy": "F 61%, Li 39%", "motion": "stretches Li–F"}, {"frequency_cm-1": 284, "symmetry": "Ag", "relative_intensity": null, "raman_active": true, "kinetic_energy": "F 94%"}, {"frequency_cm-1": 301, "symmetry": "Bg", "relative_intensity": null, "raman_active": true, "kinetic_energy": "F 62%, Li 38%", "motion": "stretches Li–F"}, {"frequency_cm-1": 303, "symmetry": "Bu (⊥ b)", "relative_intensity": 13, "raman_active": false, "kinetic_energy": "F 55%, Li 23%, Mn 22%"}, {"frequency_cm-1": 313, "symmetry": "Ag", "relative_intensity": null, "raman_active": true, "kinetic_energy": "F 96%"}, {"frequency_cm-1": 323, "symmetry": "Au (∥ b)", "relative_intensity": 20, "raman_active": false, "kinetic_energy": "F 73%, Mn 17%"}, {"frequency_cm-1": 347, "symmetry": "Au (∥ b)", "relative_intensity": 39, "raman_active": false, "kinetic_energy": "F 61%, Mn 30%", "motion": "stretches Li–F and Mn–F"}, {"frequency_cm-1": 359, "symmetry": "Bg", "relative_intensity": null, "raman_active": true, "kinetic_energy": "F 83%, Li 17%"}, {"frequency_cm-1": 362, "symmetry": "Bu (⊥ b)", "relative_intensity": 15, "raman_active": false, "kinetic_energy": "F 79%, Li 16%", "motion": "stretches Mn–F"}, {"frequency_cm-1": 379, "symmetry": "Ag", "relative_intensity": null, "raman_active": true, "kinetic_energy": "F 71%, Li 29%", "motion": "stretches Li–F and Mn–F"}, {"frequency_cm-1": 380, "symmetry": "Bu (⊥ b)", "relative_intensity": 52, "raman_active": false, "kinetic_energy": "Li 58%, F 39%", "motion": "stretches Li–F"}, {"frequency_cm-1": 389, "symmetry": "Bg", "relative_intensity": null, "raman_active": true, "kinetic_energy": "F 57%, Li 43%", "motion": "stretches Li–F"}, {"frequency_cm-1": 410, "symmetry": "Bg", "relative_intensity": null, "raman_active": true, "kinetic_energy": "Li 59%, F 41%", "motion": "stretches Li–F"}, {"frequency_cm-1": 414, "symmetry": "Ag", "relative_intensity": null, "raman_active": true, "kinetic_energy": "Li 61%, F 39%", "motion": "stretches Li–F"}, {"frequency_cm-1": 417, "symmetry": "Bu (⊥ b)", "relative_intensity": 50, "raman_active": false, "kinetic_energy": "Li 66%, F 29%", "motion": "stretches Li–F"}, {"frequency_cm-1": 425, "symmetry": "Au (∥ b)", "relative_intensity": 91, "raman_active": false, "kinetic_energy": "Li 74%, F 18%", "motion": "stretches Li–F"}, {"frequency_cm-1": 447, "symmetry": "Au (∥ b)", "relative_intensity": 2, "raman_active": false, "kinetic_energy": "Li 79%", "motion": "stretches Li–F"}, {"frequency_cm-1": 454, "symmetry": "Ag", "relative_intensity": null, "raman_active": true, "kinetic_energy": "Li 86%", "motion": "stretches Li–F"}, {"frequency_cm-1": 470, "symmetry": "Bg", "relative_intensity": null, "raman_active": true, "kinetic_energy": "F 54%, Li 46%"}, {"frequency_cm-1": 547, "symmetry": "Ag", "relative_intensity": null, "raman_active": true, "kinetic_energy": "F 98%", "motion": "stretches Mn–F"}, {"frequency_cm-1": 561, "symmetry": "Bu (⊥ b)", "relative_intensity": 100, "raman_active": false, "kinetic_energy": "F 60%, Mn 40%", "motion": "stretches Mn–F"}, {"frequency_cm-1": 561, "symmetry": "Bg", "relative_intensity": null, "raman_active": true, "kinetic_energy": "F 87%", "motion": "stretches Mn–F and Li–F"}, {"frequency_cm-1": 570, "symmetry": "Bu (⊥ b)", "relative_intensity": 41, "raman_active": false, "kinetic_energy": "F 58%, Mn 40%", "motion": "stretches Mn–F"}, {"frequency_cm-1": 589, "symmetry": "Au (∥ b)", "relative_intensity": 38, "raman_active": false, "kinetic_energy": "F 51%, Mn 38%", "motion": "stretches Mn–F"}, {"frequency_cm-1": 603, "symmetry": "Au (∥ b)", "relative_intensity": 16, "raman_active": false, "kinetic_energy": "F 58%, Mn 40%", "motion": "stretches Mn–F"}]}, "ground_state": {"method": "r²SCAN+U", "program": "dft", "energy_above_hull_meV_per_atom": 0, "magnetic_order": "antiferromagnetic"}, "notes_on_the_results": {"notes": ["The second strongest line, at 425 cm⁻¹, is 91% as strong as the strongest, so a small error could make them change places.", "The Born charges, as means over directions and each element's atoms, are 1.12 for Li, 2.95 for Mn and −1.04 for F. A line's dipole needn't follow from the mean Born charges, since their principal values run from −1.62 to −0.62 for F."]}, "run_times": {"this_property": ["r²SCAN+U finite-difference Γ-point phonons with their ground state (32 atoms, 60 k-points, spin-polarised): 30 min on 16 vCPUs (AMD EPYC).", "r²SCAN+U single point with Berry-phase polarisation, 49 runs (32 atoms, 96 k-points, spin-polarised): 25 to 62 s each on 16 vCPUs (AMD EPYC), summing to 38 min.", "HSE06 single point (32 atoms, 18 k-points, spin-polarised): 7.3 min on 16 vCPUs (AMD EPYC).", "HSE06 DFPT permittivity and Born charges with their ground state (32 atoms, 18 k-points, further k-points of its own for the field's response, spin-polarised): 4.9 min on 32 vCPUs (AMD EPYC).", "Together these used 23 vCPU-hours."]}}